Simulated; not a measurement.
{"formula": "ZrS3", "space_group": "P2_1/m", "property": "the optical frequencies, with the atoms that move in each", "method": {"name": "lattice dynamics at Γ, starting from the crystal as relaxed in r²SCAN0", "program": "our DFT code", "run_in": "r²SCAN0", "as_run": ["Our DFT code calculated the vibrations at Γ by perturbation theory in r²SCAN0, for the relaxed crystal. The force constants come from a coarser k-mesh than usual, and are corrected by the change that r²SCAN shows between the two."], "in_general": "The harmonic frequencies at the zone centre of the primitive cell are calculated in the ground state's own method and magnetic order, for a metal or an insulator. They leave out the longitudinal shift, anharmonicity and the rest of the zone, so they can't show that a crystal is stable. Against 15 or more crystals' measurements, r²SCAN's and HSE06's highest frequency was typically 2 or 3% off, more if soft. Our DFT code gives the force constants, or VASP the forces on displaced atoms, from which our own scripts take them. The scripts impose the crystal's symmetry and the acoustic sum rule, and find the modes."}, "notes": ["Our DFT code calculated the vibrations at Γ by perturbation theory in r²SCAN0, for the relaxed crystal. The force constants come from a coarser k-mesh than usual, and are corrected by the change that r²SCAN shows between the two."], "values": {"lowest_optical_vibration_at_Γ_in_cm⁻¹": 81, "highest_vibration_at_Γ_without_the_longitudinal_shift_in_cm⁻¹": 571}, "structure": {"cell": {"a": 5.173, "b": 3.637, "c": 9.237, "beta": 97.57}, "sites": [["Zr", "2e", 0.2147, 0.25, 0.3495], ["S", "2e", 0.024, 0.25, 0.8205], ["S", "2e", 0.6277, 0.25, 0.821], ["S", "2e", 0.7377, 0.25, 0.4476]], "relaxed_in": "r²SCAN0", "starting_structure": "a calculated one from the Materials Project"}, "notes_on_the_results": {"notes": ["Optical vibrations at Γ in cm⁻¹, each with the element that has the largest share of its kinetic energy: 81 (73% S), 96 (53% Zr), 102 (90% S), 120 (57% S), 144 (100% S), 146 (52% S), 148 (100% S), 224 (96% S), 237 (98% S), 240 (70% S), 243 (83% S), 251 (53% S), 283 (77% S), 286 (79% S), 293 (76% S), 300 (60% S), 321 (94% S), 327 (73% S), 363 (71% S), 568 (99% S), 571 (99% S). In a polar crystal these are the transverse frequencies.", "Each element's frequency in cm⁻¹, if one of its atoms moved in every primitive cell, all in step, with the other atoms held, as a root mean square over sites and directions: Zr 206 and S 285. That leaves out the forces between an atom and its own copies, the nearest 3.6 Å away, so an atom that moved alone could be far faster. The root mean square of all the frequencies at Γ, with the three acoustic ones as zero, is 268 cm⁻¹."]}, "run_times": {"this_calculation": ["Our DFT code, r²SCAN0 DFPT Γ-point phonons with their ground state (8 atoms, 50 k-points): 24 min on 16 vCPUs (Intel Xeon).", "Our DFT code, r²SCAN DFPT Γ-point phonons with their ground state, 2 runs (8 atoms): 8 s (96 k-points) and 15 s (50 k-points) on 16 vCPUs (AMD EPYC).", "Together these used 6.4 vCPU-hours."]}}